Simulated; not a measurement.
{"material": "amorphous Ti₉₂Hf₈ oxide", "nominal_atomic_percent": {"Hf": 2.67, "O": 66.67, "Ti": 30.67}, "how_its_cells_were_made": "The learned potential PET-MAD-S 1.6 cooled 6 melts of about 100 atoms (starting temperature 2800 to 3200 K) at 61 to 71 K/ps, with its pressure corrected to DFT's, to 45% of their starting temperature, and then to 300 K in a few ps. VASP, in r²SCAN+rVV10 without spin, then relaxed each glass's atoms and volume at 0 K. Springs kept the hot anions from pairing. So fast a quench leaves more disorder than a real glass has, and the composition may really crystallise or unmix.", "cells": 6, "density": {"method": "The volume that VASP's r²SCAN+rVV10 gave after the learned potential's quench.", "known_error": "It was 4% from the measured density (root mean square) in 45 oxide glasses and dense films.", "g_per_cm3": 4.39}, "thermal_conductivity": {"method": "Calculated by the harmonic theory of Allen and Feldman, in r²SCAN+rVV10 without spin, by our plane-wave PAW DFT code. That relaxed each cell's atoms again at its volume, to 0.003 eV/Å, and found its force constants by perturbation theory, at 500 eV and Γ. They were interpolated to 4×4×4 wavevectors, with the long-ranged forces of the Born charges. A mode's diffusivity sums its couplings to the others by the heat flux, and we gave that sum's delta function a Gaussian's standard deviation of 1.2 to 1.3 meV, which is four spacings of the lower half of the modes. The modes have Bose–Einstein statistics, and the structure is frozen at every temperature. Anharmonicity, the long free paths of sound waves, any electrons' heat and a film's interfaces are left out.", "known_error": "It usually reads low, and it failed its check on films. For about 55 bulk oxide glasses at room temperature, it gave a median 0.8 of the measured value, and 0.65 to 1.1 for eight in ten. About a quarter of those were measured as diffusivities, which we multiplied by our own heat capacities. For 19 oxide and nitride films the median was 0.8 too, but that range was 0.5 to 1.6, and it predicted the changes between one laboratory's films no better than assuming none. In–Zn and In–Ga–Zn oxides read 0.45 to 0.75, and no oxide of Hf or Zr could be checked. Other temperatures are nearly unchecked, and the cold values can be much lower still, as Si₃N₄'s was at 100 K.", "numerical_tests": "In tests on three to fourteen oxide cells each, other k-points, a higher cutoff or HSE06 moved the value at 300 K by under 2%. Twice the atoms moved Al₂O₃'s by 2%, and SiO₂'s by −1 ± 8%. VASP's force constants, with our own sum, agreed within 3% in two cells.", "at_300_k_w_per_m_k": 1.16, "its_standard_error_over_the_cells": 0.02, "by_cell_at_300_k_w_per_m_k": {"1": 1.08, "2": 1.17, "3": 1.18, "4": 1.22, "5": 1.18, "6": 1.15}, "thermal_diffusivity_at_300_k_mm2_per_s": 0.439, "by_temperature_w_per_m_k": {"100 K": 0.507, "150 K": 0.754, "200 K": 0.937, "250 K": 1.07, "300 K": 1.16, "400 K": 1.28, "500 K": 1.35, "600 K": 1.39}}, "minimum_thermal_conductivity": {"method": "Cahill and Pohl's formula, for comparison, with the speeds of sound from Voigt's averages of VASP's r²SCAN+rVV10 elastic constants. For those a learned potential proposed how the ions follow a strain.", "known_error": "For about 75 oxides and nitrides, the value at 300 K was a median 1.0 times the measured one, and 0.7 to 1.6 for eight in ten. Such cells' Young's moduli average about a fifth under the measured ones, so the speeds are probably a tenth low.", "longitudinal_and_transverse_speeds_km_per_s": [6.26, 3.19], "at_300_k_w_per_m_k": 1.2, "at_high_temperature_w_per_m_k": 1.4}, "thermodynamics": {"method": "Our harmonic sums over the same r²SCAN+rVV10 modes of our DFT code, at constant volume.", "known_error": "They weren't checked against measurements. They leave out anharmonicity, expansion, the glass transition and the configurational entropy.", "heat_capacity_j_per_g_k": {"100 K": 0.215, "150 K": 0.351, "200 K": 0.46, "250 K": 0.542, "300 K": 0.603, "400 K": 0.682, "500 K": 0.728, "600 K": 0.755}, "vibrational_entropy_at_300_k_j_per_k_and_mole_of_atoms": 17.2, "zero_point_energy_mev_per_atom": 74.4}, "vibrations": {"method": "Our sums over the same harmonic r²SCAN+rVV10 modes and Allen–Feldman diffusivities of our DFT code, with the cells pooled. A participation ratio is 1 where all atoms share a mode's energy equally.", "known_error": "They weren't checked against measurements. In four cells of various glasses, VASP's wavenumbers agreed within about 5 cm⁻¹ (root mean square). So small a cell describes the lowest band poorly, and overstates a localised mode's participation ratio.", "columns": ["per cent of the modes", "their mean diffusivity in mm²/s", "per cent of the conductivity at 300 K", "their mean participation ratio at Γ", "per cent of the infrared intensity at Γ, by the Born charges of every cell"], "by_wavenumber_per_cm": {"0 to 50": [0.8, 1.436, 3.5, 0.11, 0.0], "50 to 100": [4.3, 0.675, 9.0, 0.26, 0.7], "100 to 150": [7.1, 0.549, 11.9, 0.38, 1.9], "150 to 200": [8.4, 0.506, 12.5, 0.44, 3.2], "200 to 250": [8.8, 0.462, 11.6, 0.47, 5.3], "250 to 300": [8.5, 0.453, 10.5, 0.48, 8.2], "300 to 350": [8.3, 0.42, 9.0, 0.49, 10.1], "350 to 400": [7.9, 0.395, 7.5, 0.48, 10.6], "400 to 450": [7.2, 0.358, 5.8, 0.46, 11.4], "450 to 500": [7.3, 0.322, 4.9, 0.43, 11.4], "500 to 550": [6.7, 0.307, 3.9, 0.4, 10.4], "550 to 600": [5.9, 0.298, 3.0, 0.37, 8.4], "600 to 650": [4.5, 0.289, 2.1, 0.36, 6.1], "650 to 700": [3.0, 0.285, 1.2, 0.29, 3.3], "700 to 750": [2.6, 0.323, 1.1, 0.31, 2.2], "750 to 800": [2.8, 0.35, 1.1, 0.29, 2.0], "800 to 850": [2.6, 0.348, 0.9, 0.23, 1.8], "850 to 900": [1.7, 0.292, 0.4, 0.16, 1.6], "900 to 950": [1.2, 0.273, 0.2, 0.1, 1.0], "950 to 1000": [0.2, 0.151, 0.0, 0.07, 0.2]}}, "dielectric_response": {"method": "Perturbation theory in r²SCAN+rVV10 by our DFT code, on a shifted 2×2×2 mesh, with the ions' part from the harmonic modes at Γ. One soft mode can dominate that part in a cell, so these are medians over every cell.", "known_error": "These weren't themselves checked against measurements. In 356 oxide cells both constants were a median 2% above those of a method in VASP, whose static constant erred by about 25% against measured oxides. That one was 1.6 to 1.8 times too high for five of nine films with much La or Zr, and only 0.4 to 0.6 of the four highest measured constants, those of Nb₂O₅, SrTa₂O₆, LaLuO₃ and a bismuth borate.", "electronic_dielectric_constant": 5.54, "static_dielectric_constant": 28.3, "mean_born_charges_e": {"Hf": 5.6, "O": -2.64, "Ti": 5.25}}, "run_times": ["r²SCAN+rVV10 relaxation, perturbation theory with a field and Allen–Feldman sums in our DFT code, 6 runs (99 to 102 atoms): 457 to 622 s each on 16 vCPUs (AMD EPYC)."]}